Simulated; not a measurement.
{"formula": "BaCaS2", "space_group": "R-3m", "property": "electric field gradients and quadrupole couplings", "method": {"name": "r²SCAN+rVV10", "program": "dft", "known_error": "In our tests on 74 crystals, 83 quadrupole couplings of various elements lay typically 10% from the measured ones, and within 25% four times in five, though small ones can be far off."}, "notes": ["The gradients are for atoms at rest. Vzz is the tensor's principal value of largest size. A coupling is the size of eQVzz/h, for the isotope's tabulated quadrupole moment Q (Stone, IAEA, INDC(NDS)-0833, 2021).", "The remaining notes are on the crystal's structure and ground state.", "The gap in r²SCAN+rVV10 is typically 20 to 30% too narrow, by our tests."], "values": {"sites": {"Ba": {"Vzz_1e21_V_per_m2": -5.48, "asymmetry": 0.0, "isotope": "137Ba", "quadrupole_coupling_size_MHz": 31.3, "highest_NQR_line_MHz": 15.6}, "Ca": {"Vzz_1e21_V_per_m2": 0.74, "asymmetry": 0.0, "isotope": "43Ca", "quadrupole_coupling_size_MHz": 0.726, "highest_NQR_line_MHz": 0.156}, "S": {"Vzz_1e21_V_per_m2": -0.31, "asymmetry": 0.0, "Vzz_axis": "along c", "isotope": "33S", "quadrupole_coupling_size_MHz": 0.528, "highest_NQR_line_MHz": 0.264}}}, "structure": {"cell": {"a": 4.254, "c": 21.043}, "sites": [["Ba", "3a", 0, 0, 0], ["Ca", "3b", 0, 0, 0.5], ["S", "6c", 0, 0, 0.2408]], "relaxed_in": "r²SCAN+rVV10", "starting_structure": "a calculated one from the Alexandria database"}, "ground_state": {"method": "r²SCAN+rVV10", "program": "dft", "energy_above_hull_meV_per_atom": 50, "magnetic_order": "none"}, "notes_on_the_results": {"notes": ["By Löwdin's projections, S's p orbital along the axis of Vzz holds 1.63 electrons, and the two across it 1.63 each on average. These counts move charge from anions to cations, so they compare only between sites with like neighbours, and to about 0.03 electron. In our tests an imbalance of under 0.2 electron followed the gradient poorly."]}, "run_times": {"this_property": ["r²SCAN+rVV10 single point with electric field gradients (4 atoms, 392 k-points): 7 s on 4 vCPUs (AMD EPYC).", "r²SCAN+rVV10 single point (4 atoms, 392 k-points): 9 s on 4 vCPUs (AMD EPYC).", "Together these used 64 vCPU-seconds."]}}